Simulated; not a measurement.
{"formula": "C22H18CoN2O10", "space_group": "P-1", "property": "one free layer's structure and bands, and the energy to peel it off the crystal", "method": {"name": "r²SCAN+rVV10, with HSE06 for the gap that is marked so", "program": "dft", "known_error": "Layers with moments or a Hubbard U are all but untested against measurement, and in our tests of r²SCAN+rVV10 on others its exfoliation energies lay within the wide scatter of measurements for three crystals and 35% under the one measurement for a fourth, the gaps of 11 monolayers were on average a fifth narrower than tunnelling spectra give on a substrate (which itself narrows them), and the ionisation energies of three dichalcogenides were within 0.15 eV of the usual values on a substrate, so that with the narrow gaps their affinities came out 0.4 to 0.6 eV too large, while wide-gap BN's ionisation energy was 1.5 eV too small. Those tests were all without HSE06."}, "notes": ["The layers touch through hydrogen atoms and may be held by hydrogen bonds, which hold none of the crystals in our tests.", "Here k is in the reciprocal vectors of the layer's cell.", "The layer's values leave out spin–orbit coupling.", "The free layer keeps the order of spins that it has within the crystal, and no other was tried.", "The shortest contact between the crystal's layers is H–O.", "The layer was relaxed with about 14 Å of vacuum between its images, keeping its symmetry, and wasn't tested for distortions or unstable vibrations. Its cell is converged to about 0.3% by its stress, with any steps made between relaxations in fixed cells.", "The space group and the ground state are the bulk crystal's, as are the sizes of the errors in the later notes, though their warnings about the method hold for the layer too.", "The remaining notes are on the crystal's structure and ground state.", "Without a U, the gap in r²SCAN+rVV10 of a compound with moments on an open d shell can be several times too narrow.", "r²SCAN+rVV10 can choose the wrong magnetic order, or give one to a crystal that really has none."], "caution": "Some of these results are doubtful; see the notes after them.", "values": {"exfoliation_energy_meV_per_Å2": 20.8, "exfoliation_energy_meV_per_atom": 60, "exfoliation_energy_without_relaxing_the_layer_meV_per_Å2": 31.6, "layer_band_gap_eV": 1.1, "layer_gap_is_direct": true, "layer_valence_top_at": "k = (0, 0.5)", "layer_conduction_bottom_at": "k = (0, 0.5)", "layer_band_gap_hse06_eV": 2.61, "layer_ionisation_energy_eV": 4.74, "layer_electron_affinity_eV": 3.64, "layer_magnetic_order": "ferromagnetic", "layer_net_moment_μB_per_formula_unit": 3.0, "layer_thickness_between_outermost_nuclei_Å": 5.07, "layer_strain_when_freed_percent": {"least": -2.5, "greatest": 0.6}, "layer_spacing_in_the_crystal_Å": 3.09, "shortest_contact_between_layers_Å": 1.54}, "structure": {"free_layer": {"layer_group_in_its_standard_setting": "p-1", "cell": {"a": 11.242, "b": 13.562, "gamma": 100.47}, "columns": ["element", "x", "y", "height_Å", "moment_within_its_sphere_μB"], "atoms": [["N", 0.0009, 0.654, -0.192, 0.03], ["N", 0.9991, 0.346, 0.192, 0.03], ["H", 0.9814, 0.4308, -2.533, 0.0], ["H", 0.0997, 0.5113, -2.231, 0.0], ["H", 0.825, 0.8045, -1.497, 0.0], ["H", 0.8516, 0.627, -1.413, 0.0], ["H", 0.3808, 0.7912, -1.115, 0.0], ["H", 0.8573, 0.1242, -0.984, 0.0], ["H", 0.8466, 0.3045, -0.96, 0.0], ["H", 0.8878, 0.9734, -0.89, 0.0], ["H", 0.6769, 0.6363, -0.049, 0.0], ["H", 0.3231, 0.3637, 0.049, 0.0], ["H", 0.1122, 0.0266, 0.89, 0.0], ["H", 0.1534, 0.6955, 0.96, 0.0], ["H", 0.1427, 0.8758, 0.984, 0.0], ["H", 0.6192, 0.2088, 1.115, 0.0], ["H", 0.1484, 0.373, 1.413, 0.0], ["H", 0.175, 0.1955, 1.497, 0.0], ["H", 0.9003, 0.4887, 2.231, 0.0], ["H", 0.0186, 0.5692, 2.533, 0.0], ["Co", 0.0, 0.5, 0.0, 2.59], ["C", 0.8999, 0.7844, -0.943, 0.0], ["C", 0.9131, 0.6851, -0.892, 0.0], ["C", 0.2601, 0.5298, -0.816, 0.0], ["C", 0.4849, 0.7006, -0.815, 0.0], ["C", 0.9187, 0.2765, -0.446, 0.0], ["C", 0.9249, 0.1758, -0.441, 0.0], ["C", 0.4876, 0.596, -0.407, 0.0], ["C", 0.3855, 0.5195, -0.378, 0.0], ["C", 0.9649, 0.9609, -0.304, 0.0], ["C", 0.9814, 0.8573, -0.257, -0.01], ["C", 0.5999, 0.5754, -0.033, 0.0], ["C", 0.4001, 0.4246, 0.033, 0.0], ["C", 0.0186, 0.1427, 0.257, -0.01], ["C", 0.0351, 0.0391, 0.304, 0.0], ["C", 0.6145, 0.4805, 0.378, 0.0], ["C", 0.5124, 0.404, 0.407, 0.0], ["C", 0.0751, 0.8242, 0.441, 0.0], ["C", 0.0813, 0.7235, 0.446, 0.0], ["C", 0.5151, 0.2994, 0.815, 0.0], ["C", 0.7399, 0.4702, 0.816, 0.0], ["C", 0.0869, 0.3149, 0.892, 0.0], ["C", 0.1001, 0.2157, 0.943, 0.0], ["O", 0.0086, 0.4945, -2.108, 0.02], ["O", 0.2393, 0.5313, -2.039, 0.0], ["O", 0.5732, 0.7615, -1.128, 0.0], ["O", 0.3731, 0.7233, -0.78, 0.0], ["O", 0.8154, 0.4705, -0.126, 0.04], ["O", 0.1846, 0.5295, 0.126, 0.04], ["O", 0.6269, 0.2767, 0.78, 0.0], ["O", 0.4268, 0.2385, 1.128, 0.0], ["O", 0.7607, 0.4687, 2.039, 0.0], ["O", 0.9915, 0.5055, 2.108, 0.02]], "relaxed_in": "r²SCAN+rVV10"}, "bulk_crystal": {"cell": {"a": 6.819, "b": 8.277, "c": 8.916, "alpha": 104.71, "beta": 90.8, "gamma": 103.54}, "sites": [["N", "2i", 0.028, 0.8465, 0.153], ["H", "2i", 0.0715, 0.6732, 0.6242], ["H", "2i", 0.1131, 0.388, 0.9968], ["H", "2i", 0.1232, 0.554, 0.8029], ["H", "2i", 0.156, 0.0665, 0.3231], ["H", "2i", 0.1765, 0.9205, 0.5302], ["H", "2i", 0.3138, 0.863, 0.8867], ["H", "2i", 0.3081, 0.0237, 0.8248], ["H", "2i", 0.4292, 0.1843, 0.4366], ["H", "2i", 0.4458, 0.6626, 0.049], ["Co", "1a", 0, 0, 0], ["C", "2i", 0.0265, 0.5856, 0.509], ["C", "2i", 0.0278, 0.6683, 0.3836], ["C", "2i", 0.0489, 0.325, 0.8789], ["C", "2i", 0.0531, 0.417, 0.7693], ["C", "2i", 0.1038, 0.9282, 0.2992], ["C", "2i", 0.1099, 0.8459, 0.4152], ["C", "2i", 0.3863, 0.2872, 0.1799], ["C", "2i", 0.4491, 0.4028, 0.343], ["C", "2i", 0.4576, 0.3232, 0.4619], ["C", "2i", 0.4948, 0.5835, 0.383], ["C", "2i", 0.4965, 0.315, 0.7335], ["O", "2i", 0.2006, 0.2219, 0.1497], ["O", "2i", 0.2236, 0.9305, 0.8614], ["O", "2i", 0.4185, 0.5933, 0.1287], ["O", "2i", 0.4139, 0.1608, 0.7023], ["O", "2i", 0.4762, 0.7415, 0.9096]], "relaxed_in": "r²SCAN+rVV10", "starting_structure": "a measured one from the Crystallography Open Database"}}, "ground_state": {"method": "r²SCAN+rVV10", "program": "dft", "energy_above_hull_meV_per_atom": 185, "magnetic_order": "ferromagnetic", "kind_of_order_is_decided_in_this_method": false}, "notes_on_the_results": {"notes": ["The layer changes its shape when it's freed, with atoms moving by up to 1.5 Å.", "The crystal's layers may have a better stacking, from which peeling would take more, but the search for it didn't settle.", "Where the edges lie is less sure than the gap, since other valleys may come close.", "In HSE06, by the DFT code, at the same positions and without spin–orbit coupling, the layer's gap is 2.61 eV. The crystal's gap in HSE06 is 3.05 eV.", "The remaining notes are on the crystal's structure and ground state.", "The magnetic order is undecided, since the lowest states are too close to rank with confidence."]}, "run_times": {"this_property": ["r²SCAN+rVV10 single point, 6 runs (53 atoms, spin-polarised): from 29 s to 74 s (both of those: 36 k-points) on 16 vCPUs (AMD EPYC), summing to 5.0 min.", "r²SCAN+rVV10 relaxation in a fixed cell, 7 runs (53 atoms, 4 k-points, spin-polarised, cell with vacuum): from 95 s (9 steps) to 2.8 min (17 steps) on 16 vCPUs (AMD EPYC), summing to 15 min.", "r²SCAN+rVV10 single point with band energies, 2 runs (53 atoms, 4 k-points, spin-polarised, cell with vacuum): 75 s (bands at 14 k-points) and 3.0 min (bands at 52 k-points) on 16 vCPUs (AMD EPYC).", "HSE06 single point with band energies (53 atoms, 4 k-points, bands at 2 k-points, spin-polarised, cell with vacuum): 2.7 min on 32 vCPUs (AMD EPYC).", "HSE06 single point with band energies (53 atoms, 18 k-points, bands at 6 k-points, spin-polarised): 3.0 min on 16 vCPUs (AMD EPYC).", "Together these used 8.8 vCPU-hours."]}}